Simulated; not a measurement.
{"material": "amorphous SiO₂/largely crystalline HfO₂ with an oxide layer of 50% Be and 50% P", "family": "dipole layers between amorphous silica and largely crystalline hafnia", "design": {"dopant": "Be", "codopant": "P", "share": 50}, "added_cations_1e14_per_cm2": {"Be": 3.63, "P": 3.63}, "method": "Learned potentials made this structure. NEP89 quenched the two films, and PET-MAD relaxed them, and then, with every mass set to 25 u, melted the middle of the stack at 5000 K, held it at 3200 K for 4.5 ps, cooled it to 1400 K in 9 ps and then to 100 K, and relaxed it. r²SCAN at 500 eV (PAW, Γ point, dipole correction) then relaxed it for up to 12 steps, towards 0.12 eV/Å. Atoms tagged 0 stayed where the potentials put them, and those tagged 2 moved as one body. The undoped stacks' and crystalline oxides' values were calculated beforehand in the DFT code, with the same PAW files. A threshold shift is the vacuum step of a blank, which is the same stack with a layer of HfO₂, less this stack's. In trials with P alone, no chain of bonds joined the silica to the hafnia in 3 of 16 cells. The shift of such a cell is that of two separate faces with the oxide between them, and not of a bonded gate stack.", "check_against_measurements": "This method missed its check: for six elements, differences between mean shifts were 0.32 V off, where 0.25 was allowed and predicting no change gives 0.44. That supports a large change's direction, and not its size. The other quantities are unchecked. No measured shift was compared for Be. No measured shift was compared for P.", "limits": "There is no silicon channel, gate metal or fixed charge, and the layer was put at the interface by hand. The potentials have no explicit long-range electrostatics. PET-MAD's energies favour large dipoles more than r²SCAN's do, so it probably exaggerates differences between layers. The slab's free faces can set its gap. The melt's height is fixed by an assumed volume for each oxide, which the added thickness mostly repeats.", "note": "This is one small glass. Its step scatters from glass to glass by 0.6 to 1.2 V, depending on the layer, so only the mean of many is a prediction. A state's shares are as the DFT code divides it among the atoms, and another division would give other shares.", "zero_of_the_shifts": "The blank only adds HfO₂ to HfO₂, which should shift nothing, yet its vacuum step lies 0.26 ± 0.05 V from that of the stack with no layer, for an unknown cause. So the zero of these shifts is unsure by about that much, and those from the blank were mostly more negative than the measured ones. This layer's mean shift is negative from the blank and positive from the stack with no layer, so the calculation doesn't show which way it moves a threshold.", "threshold_shift_of_all_cells_V": {"mean": -0.254, "standard_error": 0.106, "cells": 126, "mean_from_the_stack_with_no_layer": 0.026}, "r2SCAN": {"vacuum_step_hafnia_less_silica_eV": -2.651, "slab_gap_eV": 3.623, "highest_filled_state_shares": {"O": 0.95, "Si": 0.04, "Hf": 0.0, "Be": 0.0, "P": 0.01}, "lowest_empty_state_shares": {"O": 0.39, "Si": 0.0, "Hf": 0.61, "Be": 0.0, "P": 0.0}, "threshold_shift_V": 0.723, "largest_force_left_eV_per_angstrom": 0.11, "dopants": {"Be": {"effective_coordination_number": 3.06, "oxygen_bond_angstrom": 1.575, "share_of_its_oxygens_on_Si": 0.23, "share_of_its_oxygens_on_Hf": 0.46}, "P": {"effective_coordination_number": 3.95, "oxygen_bond_angstrom": 1.534, "share_of_its_oxygens_on_Si": 0.12, "share_of_its_oxygens_on_Hf": 0.56}}, "Si_O_Si_bridges": 45, "oxygens_on_one_Si": 6, "O_O_bonds": 0}, "structure_from_the_learned_potentials": {"cell_angstrom": [10.5, 10.5, 29.0], "elements": "O O O O Si O O Si Si Si O O Si O O O O Si Si O O O O O Si Si O Si O O O O O Si Si Si O Si Si Si Si O O O O O O Si O O O O O O O O O O Si Si Si O O Si O O Si O O O Si O O O O O Hf O O Hf O O O O Hf O O O O O O O Hf O Hf O Hf O O Hf O O Hf Hf Hf Hf O Hf Hf O O Hf O O Hf O O O O O O Hf Hf O Hf O O O O O Hf Hf Hf O O Hf O Hf O O Hf O O O O O O Be P O O O O O P O P Be Be P Be O O O O O", "tags": "1011010000011000100100010110010101111111100011011001010111101110100100012111122221221221111122111222111211122112121221212111211212122222122112221111111111111111111111", "positions_angstrom": [[1.506, 6.04, 10.742], [8.428, 9.501, 7.436], [1.283, 2.55, 9.576], [1.868, 5.718, 13.573], [6.46, 1.243, 5.96], [8.018, 5.81, 14.371], [7.334, 5.438, 5.677], [0.918, 10.482, 6.474], [5.293, 10.36, 8.204], [8.407, 6.592, 6.135], [3.147, 2.494, 6.043], [8.217, 6.791, 11.618], [7.062, 7.79, 11.086], [2.041, 4.934, 6.013], [6.105, 4.55, 7.926], [6.341, 0.931, 7.552], [5.305, 0.075, 9.782], [0.314, 2.493, 8.286], [7.405, 8.448, 8.132], [2.575, 8.685, 9.917], [0.814, 1.424, 7.196], [8.409, 8.034, 5.304], [5.873, 8.886, 7.743], [4.328, 5.017, 10.162], [0.693, 5.272, 6.88], [5.224, 9.971, 12.489], [5.484, 1.024, 12.043], [3.574, 0.929, 6.088], [9.287, 2.164, 8.68], [5.233, 2.72, 9.745], [3.861, 0.274, 7.564], [3.721, 9.528, 12.117], [2.281, 0.068, 5.576], [1.142, 9.25, 9.305], [1.045, 6.322, 12.333], [9.001, 5.428, 11.139], [3.592, 7.498, 16.054], [0.518, 6.5, 9.542], [8.752, 2.46, 10.263], [4.563, 4.116, 14.074], [2.81, 8.32, 11.507], [7.872, 6.982, 7.627], [10.147, 10.115, 5.525], [5.003, 0.852, 5.29], [6.419, 8.932, 12.077], [0.1, 8.065, 9.659], [0.218, 3.897, 7.545], [5.855, 1.44, 10.502], [1.984, 1.745, 12.03], [9.927, 5.966, 6.11], [1.153, 6.205, 8.108], [5.944, 6.697, 10.772], [7.592, 0.254, 5.299], [1.415, 7.981, 12.292], [3.555, 4.084, 8.053], [7.448, 1.538, 10.419], [3.705, 7.018, 11.85], [4.998, 4.91, 12.72], [0.956, 1.564, 10.853], [6.264, 4.364, 6.295], [4.734, 5.88, 11.434], [0.86, 0.089, 10.142], [9.624, 5.702, 9.668], [4.898, 4.13, 8.967], [9.916, 1.944, 11.266], [6.743, 2.852, 5.845], [3.355, 4.049, 6.428], [8.306, 3.962, 10.842], [0.94, 9.397, 7.678], [4.732, 4.597, 5.739], [8.635, 9.6, 5.827], [7.531, 8.538, 9.736], [4.553, 9.568, 21.895], [1.889, 4.946, 16.759], [0.867, 1.044, 19.423], [0.86, 7.699, 16.779], [9.685, 4.269, 17.535], [7.322, 0.822, 23.655], [2.024, 9.567, 21.689], [0.782, 2.569, 23.277], [7.322, 7.825, 23.666], [10.051, 5.452, 15.82], [7.322, 4.318, 23.661], [4.878, 4.323, 23.703], [4.368, 1.141, 18.119], [4.878, 7.817, 23.706], [4.557, 2.571, 21.89], [9.2, 6.072, 18.374], [6.024, 7.504, 19.339], [3.298, 0.879, 19.971], [5.954, 4.794, 19.6], [5.908, 0.491, 19.335], [6.027, 2.569, 23.284], [9.8, 9.568, 21.898], [7.187, 2.616, 16.143], [2.913, 2.571, 17.832], [7.204, 2.538, 19.519], [4.88, 0.821, 23.706], [7.273, 6.078, 21.706], [6.025, 9.568, 23.287], [0.316, 9.221, 18.9], [3.257, 7.838, 19.992], [9.712, 7.905, 17.751], [0.777, 6.069, 23.28], [1.916, 2.793, 19.624], [9.732, 0.546, 18.438], [8.419, 0.881, 20.035], [3.439, 7.819, 22.175], [6.021, 6.07, 23.287], [3.284, 4.371, 20.066], [10.312, 0.563, 16.443], [8.686, 7.821, 22.188], [5.454, 9.282, 16.517], [7.272, 9.57, 21.702], [7.554, 6.024, 19.641], [4.556, 6.071, 21.887], [10.134, 4.323, 23.708], [5.986, 2.49, 17.824], [2.075, 7.822, 23.653], [8.335, 9.533, 18.072], [9.802, 6.073, 21.894], [2.164, 9.601, 19.549], [7.011, 9.31, 19.588], [0.452, 3.861, 19.021], [3.442, 4.32, 22.172], [5.994, 6.442, 15.856], [8.612, 2.362, 17.919], [2.029, 2.572, 21.689], [4.332, 5.754, 17.588], [2.075, 4.316, 23.646], [4.348, 6.01, 19.539], [3.444, 0.819, 22.172], [8.69, 4.321, 22.186], [10.135, 0.821, 23.706], [9.804, 2.573, 21.894], [0.78, 9.567, 23.279], [8.476, 7.858, 20.097], [8.692, 0.82, 22.184], [2.075, 0.817, 23.643], [8.392, 4.148, 19.996], [1.51, 6.328, 15.471], [2.026, 6.076, 21.693], [10.133, 7.817, 23.71], [7.277, 2.575, 21.7], [0.55, 2.898, 16.55], [3.459, 2.99, 13.975], [6.007, 3.786, 14.883], [2.016, 3.475, 16.886], [4.545, 6.254, 16.164], [8.64, 7.56, 16.051], [5.223, 9.969, 14.139], [6.954, 0.616, 15.565], [7.737, 4.478, 16.682], [3.316, 9.785, 17.861], [9.171, 6.545, 15.014], [9.07, 2.356, 15.2], [10.473, 1.818, 15.55], [2.206, 2.202, 13.451], [3.986, 8.835, 16.842], [5.578, 10.467, 15.547], [6.986, 5.252, 15.433], [10.286, 7.177, 14.21], [4.553, 1.01, 16.037], [0.973, 1.702, 14.438], [3.921, 5.282, 15.133], [10.164, 5.406, 12.263]]}, "structure_after_r2SCAN": {"cell_angstrom": [10.5, 10.5, 29.0], "elements": "O O O O Si O O Si Si Si O O Si O O O O Si Si O O O O O Si Si O Si O O O O O Si Si Si O Si Si Si Si O O O O O O Si O O O O O O O O O O Si Si Si O O Si O O Si O O O Si O O O O O Hf O O Hf O O O O Hf O O O O O O O Hf O Hf O Hf O O Hf O O Hf Hf Hf Hf O Hf Hf O O Hf O O Hf O O O O O O Hf Hf O Hf O O O O O Hf Hf Hf O O Hf O Hf O O Hf O O O O O O Be P O O O O O P O P Be Be P Be O O O O O", "tags": "1011010000011000100100010110010101111111100011011001010111101110100100012111122221221221111122111222111211122112121221212111211212122222122112221111111111111111111111", "positions_angstrom": [[1.5, 6.049, 10.713], [8.428, 9.501, 7.436], [1.295, 2.567, 9.56], [1.845, 5.754, 13.528], [6.46, 1.243, 5.96], [8.017, 5.93, 14.303], [7.334, 5.438, 5.677], [0.918, 10.482, 6.474], [5.293, 10.36, 8.204], [8.407, 6.592, 6.135], [3.147, 2.494, 6.043], [8.138, 6.757, 11.603], [7.051, 7.813, 11.042], [2.041, 4.934, 6.013], [6.105, 4.55, 7.926], [6.341, 0.931, 7.552], [5.313, 0.087, 9.784], [0.314, 2.493, 8.286], [7.405, 8.448, 8.132], [2.596, 8.728, 9.91], [0.814, 1.424, 7.196], [8.409, 8.034, 5.304], [5.873, 8.886, 7.743], [4.314, 5.022, 10.151], [0.693, 5.272, 6.88], [5.25, 9.985, 12.477], [5.503, 1.039, 12.05], [3.574, 0.929, 6.088], [9.287, 2.164, 8.68], [5.256, 2.736, 9.762], [3.861, 0.274, 7.564], [3.733, 9.549, 12.158], [2.281, 0.068, 5.576], [1.151, 9.27, 9.3], [1.037, 6.362, 12.276], [8.978, 5.435, 11.117], [3.652, 7.697, 15.922], [0.502, 6.517, 9.522], [8.766, 2.456, 10.262], [4.573, 4.245, 14.004], [2.822, 8.366, 11.495], [7.872, 6.982, 7.627], [10.147, 10.115, 5.525], [5.003, 0.852, 5.29], [6.426, 8.939, 12.059], [0.115, 8.084, 9.667], [0.218, 3.897, 7.545], [5.875, 1.447, 10.5], [2.043, 1.784, 11.983], [9.927, 5.966, 6.11], [1.153, 6.205, 8.108], [5.889, 6.793, 10.641], [7.592, 0.254, 5.299], [1.42, 8.015, 12.264], [3.555, 4.084, 8.053], [7.469, 1.53, 10.441], [3.694, 7.048, 11.827], [5.058, 5.014, 12.666], [0.982, 1.584, 10.835], [6.264, 4.364, 6.295], [4.736, 5.945, 11.362], [0.866, 0.104, 10.145], [9.604, 5.73, 9.656], [4.898, 4.13, 8.967], [9.946, 1.969, 11.264], [6.743, 2.852, 5.845], [3.355, 4.049, 6.428], [8.315, 3.959, 10.839], [0.94, 9.397, 7.678], [4.732, 4.597, 5.739], [8.635, 9.6, 5.827], [7.578, 8.572, 9.73], [4.562, 9.73, 21.765], [1.882, 5.085, 16.692], [0.924, 1.174, 19.294], [0.875, 7.834, 16.685], [9.709, 4.404, 17.441], [7.331, 0.983, 23.524], [2.033, 9.728, 21.558], [0.791, 2.73, 23.147], [7.331, 7.986, 23.536], [10.059, 5.568, 15.723], [7.331, 4.479, 23.531], [4.888, 4.484, 23.573], [4.401, 1.292, 17.987], [4.887, 7.978, 23.576], [4.566, 2.732, 21.76], [9.245, 6.212, 18.28], [6.033, 7.677, 19.216], [3.345, 1.044, 19.849], [5.947, 4.983, 19.474], [5.95, 0.674, 19.242], [6.036, 2.73, 23.153], [9.809, 9.729, 21.768], [7.207, 2.75, 16.019], [2.951, 2.715, 17.693], [7.237, 2.661, 19.381], [4.889, 0.982, 23.576], [7.282, 6.239, 21.575], [6.034, 9.73, 23.156], [0.34, 9.371, 18.787], [3.274, 8.011, 19.881], [9.734, 8.047, 17.648], [0.786, 6.23, 23.149], [1.959, 2.945, 19.489], [9.771, 0.687, 18.319], [8.462, 1.024, 19.921], [3.448, 7.98, 22.044], [6.03, 6.231, 23.156], [3.29, 4.528, 19.945], [10.332, 0.704, 16.333], [8.695, 7.982, 22.058], [5.537, 9.446, 16.558], [7.281, 9.732, 21.571], [7.556, 6.181, 19.5], [4.565, 6.232, 21.756], [10.143, 4.484, 23.578], [6.009, 2.64, 17.708], [2.084, 7.983, 23.522], [8.372, 9.693, 17.955], [9.811, 6.234, 21.763], [2.182, 9.778, 19.413], [7.032, 9.467, 19.441], [0.454, 3.96, 18.938], [3.451, 4.481, 22.041], [6.014, 6.582, 15.788], [8.63, 2.488, 17.807], [2.038, 2.733, 21.558], [4.298, 5.945, 17.476], [2.084, 4.477, 23.516], [4.342, 6.184, 19.414], [3.453, 0.98, 22.042], [8.699, 4.482, 22.056], [10.144, 0.982, 23.576], [9.814, 2.734, 21.764], [0.789, 9.728, 23.148], [8.489, 8.018, 19.966], [8.701, 0.982, 22.053], [2.084, 0.978, 23.512], [8.384, 4.307, 19.87], [1.505, 6.444, 15.381], [2.035, 6.237, 21.563], [10.142, 7.978, 23.58], [7.286, 2.736, 21.57], [0.573, 3.033, 16.451], [3.469, 3.117, 13.933], [6.009, 3.924, 14.825], [2.037, 3.607, 16.753], [4.554, 6.427, 16.053], [8.642, 7.679, 15.976], [5.324, 9.965, 14.137], [7.045, 0.718, 15.51], [7.753, 4.608, 16.61], [3.324, 9.951, 17.733], [9.171, 6.668, 14.934], [9.097, 2.511, 15.098], [10.495, 1.96, 15.443], [2.241, 2.302, 13.377], [4.037, 8.996, 16.755], [5.677, 10.56, 15.499], [6.996, 5.391, 15.375], [10.274, 7.305, 14.127], [4.635, 1.122, 15.914], [0.998, 1.834, 14.343], [3.932, 5.443, 15.039], [10.146, 5.468, 12.242]]}, "run_times": ["melt and quench of 2 cells with the learned potential PET-MAD, 64 runs (166 atoms): 2,256 to 5,092 s each on 4 vCPUs (AMD EPYC, Intel Xeon).", "r²SCAN relaxation, 126 runs (166 atoms): 120 to 810 s each on 16 vCPUs (AMD EPYC, Intel Xeon).", "HSE06 single point, 4 runs (166 atoms): 592 to 668 s each on 16 vCPUs (AMD EPYC, Intel Xeon)."]}